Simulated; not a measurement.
{"formula": "C17H16O3", "space_group": "P-1", "property": "orbital make-up of the electronic states", "method": {"name": "r²SCAN+rVV10, with Löwdin's projections of the states", "program": "our DFT code", "known_error": "In our tests on 61 crystals, our DFT code and VASP agreed within 0.05 eV on a centre and 1 point on a share nine times in ten, but another choice of orbitals often changes a share by 10 to 60% of itself, and typically moves a centre by 0.1 eV, or by 0.3 for an early metal's d and 0.7 for a metal's p."}, "notes": ["Our DFT code projects the states on free atoms' orbitals, made orthogonal by Löwdin's method, and our own script averages over energy, so counts and shares are approximate.", "A shell's centre is the mean energy of the middle 80% of its filled states, over all its element's atoms, and its marks are the means around their 10% and 90% points. Its count includes its share of the bonds, so a formally empty shell has one too.", "What a shell has below the lowest energy that is counted, as in the 2s bands of N, O and F, is left out, so its count can be short.", "Energies are from the valence-band top, and states are counted down to −12 eV. A shell may have gaps between its marks, so its centre is a mean and needn't be a level. Weight in a distant band can pull a mark far out, and the centre too.", "The shares of the highest filled and the lowest empty state are means over any states that are degenerate with them. Those within 0.3 eV can differ, since a flatter band nearby can outweigh that state.", "The rest of the states lies in shells that aren't named, such as most elements' outer s, or in no orbital, as between the atoms.", "The remaining notes are on the crystal's structure and ground state.", "In a crystal of molecules, the gap in r²SCAN+rVV10 was typically 35 to 45% narrower than by G₀W₀ in our tests."], "values": {"filled_shells": {"C 2p": {"electrons_per_atom": 2.8, "centre_eV": -5.06, "lower_mark_eV": -9.4, "upper_mark_eV": -1.3}, "H 1s": {"electrons_per_atom": 0.7, "centre_eV": -5.75, "lower_mark_eV": -9.6, "upper_mark_eV": -3.0}, "O 2p": {"electrons_per_atom": 4.3, "centre_eV": -4.2, "lower_mark_eV": -7.9, "upper_mark_eV": -0.6}}, "shares_within_0.3_eV_of_the_valence_band_top_percent": {"C 2p": 63, "O 2p": 32, "H 1s": 3, "the rest": 1}, "shares_within_0.3_eV_of_the_conduction_band_bottom_percent": {"C 2p": 79, "O 2p": 16, "H 1s": 1, "the rest": 3}, "shares_of_the_highest_filled_state_percent": {"C 2p": 70, "O 2p": 26, "H 1s": 3, "the rest": 2}, "shares_of_the_lowest_empty_state_percent": {"C 2p": 79, "O 2p": 16, "H 1s": 1, "the rest": 3}}, "structure": {"cell": {"a": 7.058, "b": 9.7, "c": 10.743, "alpha": 104.05, "beta": 108.61, "gamma": 98.01}, "sites": [["C", "2i", 0.0352, 0.4368, 0.2414], ["C", "2i", 0.0444, 0.3706, 0.8578], ["C", "2i", 0.087, 0.5794, 0.2397], ["C", "2i", 0.1494, 0.6586, 0.8562], ["C", "2i", 0.1662, 0.8536, 0.7433], ["C", "2i", 0.2181, 0.8061, 0.8545], ["C", "2i", 0.2253, 0.4649, 0.9561], ["C", "2i", 0.229, 0.9358, 0.5102], ["C", "2i", 0.2482, 0.0064, 0.756], ["C", "2i", 0.2493, 0.9752, 0.3984], ["C", "2i", 0.2613, 0.0424, 0.6329], ["C", "2i", 0.2648, 0.0652, 0.172], ["C", "2i", 0.2762, 0.6087, 0.9571], ["C", "2i", 0.3015, 0.1216, 0.4071], ["C", "2i", 0.3149, 0.1908, 0.6423], ["C", "2i", 0.3347, 0.2311, 0.5316], ["C", "2i", 0.3923, 0.4831, 0.647], ["H", "2i", 0.0074, 0.259, 0.8593], ["H", "2i", 0.0679, 0.779, 0.6427], ["H", "2i", 0.139, 0.3981, 0.3168], ["H", "2i", 0.1023, 0.0092, 0.1346], ["H", "2i", 0.1903, 0.8207, 0.5006], ["H", "2i", 0.2315, 0.6515, 0.3142], ["H", "2i", 0.2283, 0.8917, 0.3049], ["H", "2i", 0.2467, 0.4668, 0.6632], ["H", "2i", 0.2904, 0.1255, 0.1034], ["H", "2i", 0.3256, 0.4254, 0.0321], ["H", "2i", 0.3308, 0.8821, 0.9505], ["H", "2i", 0.3359, 0.2719, 0.7377], ["H", "2i", 0.3599, -0.0146, 0.1767], ["H", "2i", 0.4169, 0.684, 0.0337], ["H", "2i", 0.4247, 0.5853, 0.6246], ["H", "2i", 0.4831, 0.5157, 0.2604], ["O", "2i", 0.3093, 0.1028, 0.8689], ["O", "2i", 0.3226, 0.1707, 0.3044], ["O", "2i", 0.3824, 0.3705, 0.5296]], "relaxed_in": "r²SCAN+rVV10", "starting_structure": "a measured one from the Crystallography Open Database"}, "ground_state": {"method": "r²SCAN+rVV10", "program": "our DFT code", "energy_above_hull_meV_per_atom": 216, "magnetic_order": "none"}, "notes_on_the_results": {"notes": ["The remaining notes are on the crystal's structure and ground state.", "Its volume ends 6% smaller than in the measured structure from which it began. The calculation leaves out thermal and zero-point expansion."]}, "run_times": {"this_property": ["Our DFT code, r²SCAN+rVV10 single point with density of states (72 atoms, 36 k-points, 324-point k-mesh for the density of states): 5.7 min on 16 vCPUs (Intel Xeon)."]}}